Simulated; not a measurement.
{"formula": "RbBeInBr4", "space_group": "P2_1/m", "property": "spin–orbit splittings at the band edges", "method": {"name": "r²SCAN with spin–orbit coupling", "program": "dft", "known_error": "In our tests on 11 semiconductors with no atom heavier than tellurium, r²SCAN's split-off energies were typically 5% under the measured ones (in Carrier and Wei, arXiv:cond-mat/0403409), while its gaps are usually too narrow, and its spin splittings have had only one test against measurement (Sakano et al., arXiv:1205.3005)."}, "notes": ["The bands, and so the gap, were made self-consistent with spin–orbit coupling, with no atom moved.", "The crystal has an inversion, which with time reversal keeps every level twofold, so no band's spins are split.", "Coordinates of k are in the reciprocal axes of the conventional cell.", "The remaining notes are on the crystal's structure and ground state.", "The gap of a halide in r²SCAN+rVV10 is typically 25 to 35% too narrow, by our tests."], "values": {"r²SCAN_gap_without_the_coupling_eV": 3.86, "r²SCAN_gap_with_the_coupling_eV": 3.81, "valence_top_at": "near k = (0, 0.48, 0.5)", "conduction_bottom_at": "zone-boundary point k = (0, 0, 0.5)", "valence_spin_splitting_meV": 0, "valence_spin_splitting_coefficient_α_eV_Å": 0, "conduction_spin_splitting_meV": 0, "conduction_spin_splitting_coefficient_α_eV_Å": 0}, "structure": {"cell": {"a": 6.873, "b": 7.102, "c": 9.366, "beta": 108.47}, "sites": [["Rb", "2e", 0.2083, 0.25, 0.0298], ["Be", "2e", 0.8228, 0.25, 0.2309], ["In", "2e", 0.2963, 0.25, 0.5788], ["Br", "2e", 0.5989, 0.25, 0.3511], ["Br", "2e", 0.6804, 0.25, 0.9841], ["Br", "4f", 0.0262, 0.0046, 0.2962]], "relaxed_in": "r²SCAN+rVV10", "starting_structure": "a calculated one from the Alexandria database"}, "ground_state": {"method": "r²SCAN+rVV10", "program": "dft", "energy_above_hull_meV_per_atom": 6, "magnetic_order": "none"}, "notes_on_the_results": {"notes": ["Without the coupling, neither edge is a threefold level that lies clear of the other bands, so no split-off energy is given."]}, "run_times": {"this_property": ["r²SCAN single point, 2 runs (14 atoms): 7 s (24 k-points) and 15 s (90 k-points) on 4 vCPUs (Intel Xeon).", "r²SCAN single point with band energies, 3 runs (14 atoms, 24 k-points): from 5 s (bands at 30 k-points) to 24 s (bands at 77 k-points) on 16 vCPUs (Intel Xeon), summing to 36 s.", "r²SCAN+SOC single point with band energies (14 atoms, 24 k-points, with a search for the band edges over many further k-points): 13 s on 16 vCPUs (Intel Xeon).", "Together these used 15 vCPU-minutes."]}}